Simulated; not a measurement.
{"formula": "Ti8Mo2Mn", "space_group": "C2/m", "property": "Bader charges", "method": {"name": "r²SCAN, with Bader's analysis of the density", "program": "our DFT code", "known_error": "In our tests on over 100 crystals, our DFT code's and VASP's mean charges of an element differed by 0.01 e in the median, and by about 0.3 e at most, in perchlorates, where our DFT code's match a calculation with all the electrons."}, "notes": ["Sites are numbered by element in the order of the structure's list, and are given only where an element's atoms differ by 0.05 e or more.", "A Bader charge is not an oxidation state: in a salt it's usually smaller, and in an alloy it also counts how the atoms share the space.", "Our own script averages the atoms' charges, and gives any maximum of the density on a bond between two like atoms of a non-metal or metalloid to those atoms.", "Electrons between the atoms, as in an electride, count as an atom's unless the density has a maximum there.", "The remaining notes are on the crystal's structure and ground state.", "r²SCAN can give a metal moments that are too large, or that the real one lacks, and can choose the wrong order."], "caution": "The crystal's structure or ground state is in some doubt; see the notes after the results.", "structure": {"cell": {"a": 13.255, "b": 4.5, "c": 7.047, "beta": 120.11}, "sites": [["Ti", "4i", 0.1005, 0, 0.4585], ["Ti", "4i", 0.1821, 0, 0.9336], ["Ti", "4i", 0.3558, 0, 0.8004], ["Ti", "4i", 0.4461, 0, 0.2682], ["Mo", "4i", 0.2749, 0, 0.3611], ["Mn", "2a", 0, 0, 0]], "relaxed_in": "r²SCAN", "starting_structure": "a calculated one from the Alexandria database"}, "values": {"mean_charges_e": {"Ti": 0.65, "Mo": -1.92, "Mn": -1.32}, "charges_of_unlike_sites_e": {"Ti1": 0.77, "Ti2": 0.54, "Ti3": 0.86, "Ti4": 0.41}, "mean_basin_volumes_Å3": {"Ti": 13.7, "Mo": 25.0, "Mn": 22.0}}, "ground_state": {"method": "r²SCAN", "program": "our DFT code", "energy_above_hull_meV_per_atom": 26, "magnetic_order": "antiferromagnetic"}, "notes_on_the_results": {"notes": ["The remaining notes are on the crystal's structure and ground state.", "The crystal's relaxation moved far from the starting structure."]}, "run_times": {"this_property": ["Our DFT code, r²SCAN single point with Bader charges (22 atoms, 288 k-points, spin-polarised): 81 s on 16 vCPUs (AMD EPYC)."]}}